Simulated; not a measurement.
{"formula": "PaBr5", "space_group": "P2_1/c", "property": "relaxed structure and formation energy", "method": {"name": "r²SCAN+rVV10", "program": "dft", "known_error": "On compounds of Pa to Cm in our tests, with or without rVV10, it missed over 50 measured formation enthalpies by 0.07 to 0.08 eV per atom and 147 volumes by 2.2% on average. Its competing phases and elements may have used any of our builds. Put on one zero, their energies agreed within 0.13 meV per atom in nine of ten, but about one magnetic run in fifty ended in another state."}, "notes": ["A learned potential took the relaxation's first steps, and DFT finished it. No distortion of lower symmetry was looked for, except any that an order of spins or orbitals brings, so the crystal may be unstable against one.", "The values with spin–orbit coupling rest on a further run, with no atom moved. All the others leave it out. With Pa to Cm we haven't tested the coupling's effect on the formation energy against measurement, and it can differ much between functionals and between programs.", "The hull is built from a list of measured and predicted phases of these elements, in the same method. Most of those were relaxed by a learned potential and then loosely by DFT, which in a few left the potential's cell as it was.", "In our tests the cohesive energies of Th to Cm missed by up to 1 eV per atom.", "The cohesive energy is relative to free atoms, and not to free molecules.", "A label such as Br1 counts that element's sites, in the structure's order.", "Another structure of this formula may hold other molecules, as an isomer does, and then isn't a form of the same compound.", "Few compounds of Pa have been made, so a missing competing phase is likelier than usual.", "Protactinium has no stable isotope, so this crystal is radioactive.", "Where empty 5f levels set the gap, that in r²SCAN+rVV10 can be far narrower than a hybrid functional's, and we haven't tested it against measurement.", "With spin–orbit coupling a gap in r²SCAN+rVV10 is usually too narrow, so it needn't be nearer the real one than the gap without."], "caution": "Some of these results are doubtful; see the notes after them.", "values": {"formation_energy_eV_per_atom": -1.562, "energy_above_hull_meV_per_atom": 0, "cohesive_energy_eV_per_atom": 3.94, "band_gap_eV": 2.12, "gap_is_direct": false, "least_direct_gap_eV": 2.13, "density_g_per_cm3": 4.96, "volume_Å3_per_atom": 35.15, "magnetic_order": "none", "formation_energy_with_spin_orbit_eV_per_atom": -1.575, "band_gap_with_spin_orbit_eV": 1.93, "least_direct_gap_with_spin_orbit_eV": 1.93, "dimensions_of_bonding": 0, "is_polar": false, "nearest_neighbours_Å": {"Pa–Br": 2.64}, "neighbours": {"Pa": "6 Br (2 at 2.64, 2 at 2.65 and 2 at 2.88 Å) [PaBr₆ octahedron, angles 81 to 98°]", "Br1": "1 Pa at 2.65 Å", "Br2": "2 Pa at 2.88 Å (99° apart)", "Br3": "1 Pa at 2.64 Å", "Br4": "1 Pa at 2.65 Å", "Br5": "1 Pa at 2.64 Å"}, "lowest_mixture_of_other_formulas": [{"formula": "PaBr4", "space_group": "I4_1/a", "share_of_atoms": 0.714, "formation_energy_eV_per_atom": -1.688, "structure_is_by_analogy": true}, {"formula": "PaBr11", "space_group": "P-1", "share_of_atoms": 0.286, "formation_energy_eV_per_atom": -0.766, "structure_is_by_analogy": true}], "energy_above_that_mixture_meV_per_atom": -138}, "measured": ["Measured: formation enthalpy -864.9 kJ/mol (298 K, solution calorimetry)."], "structure": {"cell": {"a": 8.52, "b": 11.209, "c": 12.146, "beta": 133.34}, "sites": [["Pa", "4e", 0.2208, 0.1387, 0.1667], ["Br", "4e", 0, 0.6265, 0.2529], ["Br", "4e", 0.186, 0.6178, 0.6427], ["Br", "4e", 0.1933, 0.1262, 0.6457], ["Br", "4e", 0.4092, 0.1251, 0.0616], ["Br", "4e", 0.4035, 0.6252, 0.0502]], "relaxed_in": "r²SCAN+rVV10", "before_relaxation": {"source": "a calculated one from the Materials Project", "space_group": "P2_1/c", "cell": {"a": 8.737, "b": 11.541, "c": 12.527, "beta": 133.12}, "sites": [["Pa", "4e", 0.2141, 0.1373, 0.1611], ["Br", "4e", 0.0002, 0.6277, 0.2596], ["Br", "4e", 0.1817, 0.6126, 0.6384], ["Br", "4e", 0.1853, 0.1342, 0.6394], ["Br", "4e", 0.4014, 0.1262, 0.0614], ["Br", "4e", 0.4219, 0.625, 0.0646]]}}, "notes_on_the_results": {"notes": ["Through its 6 Br, Pa shares an edge with 1 Pa.", "The strongest bonds, judged by their lengths, form separate Pa₂Br₁₀ groups, and the shortest contact between those is Br–Br at 3.85 Å.", "The formation energy is relative to tetragonal Pa and solid Br₂.", "The PaBr₄ in the mixture lies 4 meV per atom below a measured form, which is in space group I4_1/amd (COD 1527192).", "Another structure of this formula, one built by analogy with a form of UBr₅, in space group P-1, lies 1 meV per atom below the crystal, which counts as a tie, and has nearly the same volume.", "No moments survive from a start with parallel spins.", "The band gap is indirect, from a point near k = (0.46, 0.23, −0.44) to Γ. The least direct gap lies at a point near k = (0.4, 0.11, −0.56). Here k is in the reciprocal axes of the conventional cell."]}, "run_times": {"relaxation_and_ground_state": ["The learned potential PET-MAD, first guess at the structure, which DFT may not use (24 atoms): 12 s on 4 vCPUs (Intel Xeon).", "r²SCAN+rVV10 single point (24 atoms, 12 k-points, spin-polarised): 14 s on 16 vCPUs (AMD EPYC).", "r²SCAN+rVV10 single point (24 atoms, 8 k-points): 19 s on 4 vCPUs (AMD EPYC).", "r²SCAN+rVV10 relaxation, 2 runs (24 atoms): 19 s (54 k-points, 2 steps) and 20 s (12 k-points, 7 steps) on 16 vCPUs (AMD EPYC).", "r²SCAN+rVV10 single point with band energies, 3 runs (24 atoms, 12 k-points): from 16 s (bands at 36 k-points) to 24 s (bands at 60 k-points) on 16 vCPUs (AMD EPYC), summing to 56 s.", "r²SCAN+rVV10+SOC single point with band energies, 2 runs (24 atoms, 8 k-points): 25 s (bands at 16 k-points) and 27 s (with a search for the band edges over many further k-points) on 16 vCPUs (AMD EPYC).", "Together these used 45 vCPU-minutes."]}}